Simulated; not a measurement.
{"formula": "Rb2LiYbF6", "space_group": "Fm-3m", "property": "effective masses", "method": {"name": "r²SCAN without spin–orbit coupling or phonons, as the bare bands' conductivity masses, averaged over each edge's carriers at 300 K", "program": "The DFT code and BoltzTraP2 26.3.1"}, "notes": ["The distance to the next band is the least at one k-point, among the states within 0.1 eV of the edge.", "The masses are averaged over magnetic domains.", "A density-of-states mass is that of one band with both spins which would hold as many carriers.", "Spin–orbit coupling on its heavy atoms can change the masses markedly.", "The moments are held in their order, which a real crystal may have lost at 300 K. Another order, even of nearly the same energy, can halve or double a heavy mass.", "Values are capped at 50 mₑ. A heavier mass is only rough, and the interpolation's noise can make it far too light.", "The remaining notes are on the crystal's structure and ground state.", "r²SCAN binds trivalent Yb too weakly, by about 0.6 eV for each Yb atom beyond its usual error, and divalent YbCl₂ by 0.4, in our tests against measurement. It also puts Yb's filled 4f levels too high, which narrows the gap of a compound of divalent Yb or closes it.", "Beside the open 4f shell of trivalent Ce, Eu or Yb, the gap in r²SCAN usually opens at the 4f levels, and was 4 to 8 times too narrow in our tests on five oxides.", "With spin–orbit coupling a gap in r²SCAN is usually too narrow, so it needn't be nearer the real one than the gap without.", "r²SCAN can choose the wrong magnetic order, or give one to a crystal that really has none."], "caution": "Some of these results are doubtful; see the notes after them.", "structure": {"cell": {"a": 8.477}, "sites": [["Rb", "8c", 0.25, 0.25, 0.25], ["Li", "4a", 0, 0, 0], ["Yb", "4b", 0.5, 0.5, 0.5], ["F", "24e", 0.2479, 0, 0]], "relaxed_in": "r²SCAN", "starting_structure": "a guess, made by putting other elements into another crystal's structure, and relaxing or resizing it with learned potentials"}, "values": {"electron_mass_mₑ": "over 50", "electron_density_of_states_mass_mₑ": 21, "effective_density_of_conduction_states_at_300_K_per_cm3": 2.4e+21, "conduction_bottom_at": "L", "distance_to_the_next_conduction_band_of_its_spin_eV": 4.92, "distance_to_the_conduction_bottom_of_the_other_spin_eV": 4.95, "hole_mass_mₑ": "over 50", "hole_density_of_states_mass_mₑ": 36, "effective_density_of_valence_states_at_300_K_per_cm3": 5.3e+21, "valence_top_at": "L", "distance_to_the_next_valence_band_of_its_spin_eV": 0.0, "distance_to_the_valence_top_of_the_other_spin_eV": 0.93}, "ground_state": {"method": "r²SCAN", "program": "dft", "energy_above_hull_meV_per_atom": 2, "magnetic_order": "ferromagnetic", "kind_of_order_is_decided_in_this_method": false}, "notes_on_the_results": {"notes": ["Electrons, whose edge lies at L: 140 mₑ in all directions. Their density-of-states mass, that of one band with both spins which would hold as many carriers as all their valleys do, is 20.9 mₑ. At the edge's own wavevector, the next band of its spin lies 6.56 eV higher. Among the states within 0.1 eV of the edge, that vertical distance falls to about 4.92 eV. The other spin's edge lies about 4.95 eV higher.", "Holes, whose edge lies at L: 150 mₑ in all directions. Their density-of-states mass, that of one band with both spins which would hold as many carriers as all their valleys do, is 35.6 mₑ. At the edge's own wavevector, the next band of its spin lies 0.05 eV lower. Among the states within 0.1 eV of the edge, that vertical distance falls to zero. The other spin's edge lies about 0.93 eV lower.", "The gap of these bands, 1.18 eV, is well under HSE06's, 6.65, so their edges may be other states than the real ones, or have other shapes.", "The remaining notes are on the crystal's structure and ground state.", "The magnetic order is undecided, since the lowest states are too close to rank with confidence.", "A distortion to a lower symmetry strains the crystal by up to 0.4%, which is averaged out in the structure that is given."], "on_the_method": {"known_error": "We have no test on magnets or on bands as narrow as its electrons' and holes', whose masses depend strongly on the functional, and whose real carriers often hop as small polarons."}}, "run_times": {"this_property": ["r²SCAN single point with band energies, 4 runs (10 atoms, 7×7×7 k-mesh, spin-polarised): from 9 s (bands at 44 k-points) to 27 s (bands at 320 k-points) on 16 vCPUs (Intel Xeon), summing to 67 s.", "BoltzTraP2, band interpolation and Boltzmann transport (10 atoms, 4 bands, 44 irreducible k-points): 4 s on 4 vCPUs (AMD EPYC).", "Together these used 18 vCPU-minutes."]}}